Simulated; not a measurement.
{"formula": "VMo7", "space_group": "P4/mmm", "property": "plasma frequency and Fermi velocity", "method": {"name": "r²SCAN", "program": "The DFT code and BoltzTraP2 26.3.1", "known_error": "In our tests on 28 metals, its plasma frequencies missed the measured ones by 13% in the median and were mostly too high, most of all in the magnets Fe and FeSn, at 1.7 and 2.6 times the measured."}, "notes": ["BoltzTraP2 interpolated the bands from 15220 irreducible k-points. The sums over the Fermi surface are at 300 K, without spin–orbit coupling. The plasma frequency is Drude's, unscreened. All electrons are taken to have one mean free path λ, which isn't calculated. Correlations that make electrons heavier are left out."], "values": {"plasma_frequency_eV": 7.04, "rms_fermi_velocity_1e5_m_per_s": 7.58, "resistivity_times_mean_free_path_1e-16_ohm_m2": 8.19, "lowest_plasma_frequency_eV": 6.94, "highest_plasma_frequency_eV": 7.09, "resistivity_times_mean_free_path_along_best_axis_1e-16_ohm_m2": 8.08, "resistivity_times_mean_free_path_along_worst_axis_1e-16_ohm_m2": 8.39}, "structure": {"cell": {"a": 4.426, "c": 6.262}, "sites": [["V", "1a", 0, 0, 0], ["Mo", "1b", 0, 0, 0.5], ["Mo", "1c", 0.5, 0.5, 0], ["Mo", "1d", 0.5, 0.5, 0.5], ["Mo", "4i", 0, 0.5, 0.2478]], "relaxed_in": "r²SCAN", "starting_structure": "a calculated one from the Open Quantum Materials Database"}, "ground_state": {"method": "r²SCAN", "program": "dft", "energy_above_hull_meV_per_atom": 1, "magnetic_order": "none"}, "notes_on_the_results": {"notes": ["The plasma frequency is 7.09 eV in the ab plane and 6.94 along c, with a root mean square of 7.04.", "The resistivity times λ is 8.08 × 10⁻¹⁶ Ω m² in the ab plane and 8.39 along c, with a harmonic mean of 8.19."]}, "run_times": {"this_property": ["r²SCAN single point with band energies, 2 runs (8 atoms, 392 k-points): 9 s (bands at 72 k-points) and 16 s (bands at 168 k-points) on 4 vCPUs (AMD EPYC).", "r²SCAN single point with band energies, 27 runs (8 atoms, 392 k-points): from 8 s (bands at 320 k-points) to 27 s (bands at 1,210 k-points) on 16 vCPUs, summing to 7.2 min.", "BoltzTraP2, band interpolation and Boltzmann transport, 5 runs (8 atoms, 9 bands): from 12 s (72 irreducible k-points) to 60 s (2,640 irreducible k-points) on 4 vCPUs (AMD EPYC), summing to 2.0 min.", "BoltzTraP2, band interpolation and Boltzmann transport, 2 runs (8 atoms, 9 bands): 5.2 min (7,260 irreducible k-points) and 19 min (15,220 irreducible k-points) on 32 vCPUs (AMD EPYC).", "Together these used 15 vCPU-hours."]}}